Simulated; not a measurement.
{"formula": "IrAsTe", "space_group": "P2_1/c", "property": "electric field gradients and quadrupole couplings", "method": {"name": "r²SCAN", "program": "dft", "known_error": "These runs use's own PAW data, which differ from the ground state's."}, "notes": ["The gradients are for atoms at rest. Vzz is the tensor's principal value of largest size. A coupling is the size of eQVzz/h, for the isotope's tabulated quadrupole moment Q (Stone, IAEA, INDC(NDS)-0833, 2021).", "Spin–orbit coupling is left out, which can move the gradients at and beside Ir and Te. In our tests it moved some heavy elements' by next to nothing, and Bi's in Bi₂Se₃ by over half."], "caution": "Some of these results are doubtful; see the notes after them.", "structure": {"cell": {"a": 6.434, "b": 6.204, "c": 6.414, "beta": 104.33}, "sites": [["Ir", "4e", 0.2358, 0.0129, 0.2457], ["As", "4e", 0.134, 0.1303, 0.8641], ["Te", "4e", 0.3481, 0.624, 0.1519]], "relaxed_in": "r²SCAN", "starting_structure": "a calculated one from the Alexandria database"}, "values": {"sites": {"Ir": {"Vzz_1e21_V_per_m2": 6.96, "asymmetry": 0.99, "isotope": "191Ir", "quadrupole_coupling_size_MHz": 137, "highest_NQR_line_MHz": 79.2}, "As": {"Vzz_1e21_V_per_m2": 21.5, "asymmetry": 0.11, "isotope": "75As", "quadrupole_coupling_size_MHz": 162, "highest_NQR_line_MHz": 81.0}, "Te": {"Vzz_1e21_V_per_m2": 15.7, "asymmetry": 0.96}}}, "ground_state": {"method": "r²SCAN", "program": "dft", "energy_above_hull_meV_per_atom": 7, "magnetic_order": "none"}, "notes_on_the_results": {"notes": ["By Löwdin's projections in the DFT code, Ir's d orbitals hold 8.07 electrons, and dxy + dx²−y² − (dxz + dyz)/2 − dz² is −0.03, with z along the axis of Vzz. These counts move charge from anions to cations, so they compare only between sites with like neighbours, and to about 0.03 electron. A positive imbalance makes Vzz more positive, but uneven p orbitals, which aren't counted, often outweigh it.", "The gradient at Ir is less sure than the known error says.", "Where the asymmetry is near 1, Vzz's sign and axis say little.", "The remaining notes are on the crystal's structure and ground state.", "The crystal lies 7 meV per atom above another structure of this formula, one from the Materials Project in space group P2_13.", "In r²SCAN, a gap as narrow as this crystal's is often half the real one, or less."]}, "run_times": {"this_property": ["r²SCAN single point with electric field gradients (12 atoms, 150 k-points): 26 s on 4 vCPUs (Intel Xeon).", "r²SCAN single point (12 atoms, 150 k-points): 40 s on 4 vCPUs (AMD EPYC).", "Together these used 4.4 vCPU-minutes."]}}